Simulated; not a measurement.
{"formula": "SrPt2InSn", "space_group": "P2_1/m", "property": "electric field gradients and quadrupole couplings", "method": {"name": "r²SCAN", "program": "dft", "known_error": "These runs use's own PAW data, which differ from the ground state's."}, "notes": ["The gradients are for atoms at rest. Vzz is the tensor's principal value of largest size. A coupling is the size of eQVzz/h, for the isotope's tabulated quadrupole moment Q (Stone, IAEA, INDC(NDS)-0833, 2021). A site's number counts its element's sites in the structure's order.", "Spin–orbit coupling is left out, which can move the gradients at and beside Pt, In and Sn. In our tests it moved some heavy elements' by next to nothing, and Bi's in Bi₂Se₃ by over half."], "caution": "Some of these results are doubtful; see the notes after them.", "values": {"sites": {"Sr": {"Vzz_1e21_V_per_m2": 2.78, "asymmetry": 0.56, "isotope": "87Sr", "quadrupole_coupling_size_MHz": 20.5, "highest_NQR_line_MHz": 3.33}, "Pt1": {"Vzz_1e21_V_per_m2": -5.04, "asymmetry": 0.8, "Vzz_axis": "towards a neighbouring In"}, "Pt2": {"Vzz_1e21_V_per_m2": 23.3, "asymmetry": 0.57, "Vzz_axis": "at 59° to its shortest bond (to In)"}, "In": {"Vzz_1e21_V_per_m2": -6.57, "asymmetry": 0.46, "isotope": "115In", "quadrupole_coupling_size_MHz": 123, "highest_NQR_line_MHz": 20.1}, "Sn": {"Vzz_1e21_V_per_m2": -7.64, "asymmetry": 0.67}}}, "structure": {"cell": {"a": 4.848, "b": 4.646, "c": 10.407, "beta": 93.84}, "sites": [["Sr", "2e", 0.2238, 0.25, 0.244], ["Pt", "2e", 0.2731, 0.25, 0.6251], ["Pt", "2e", 0.8329, 0.25, 0.9982], ["In", "2e", 0.3194, 0.25, 0.8847], ["Sn", "2e", 0.7553, 0.25, 0.5033]], "relaxed_in": "r²SCAN", "starting_structure": "a calculated one from the Open Quantum Materials Database"}, "ground_state": {"method": "r²SCAN", "program": "dft", "energy_above_hull_meV_per_atom": 31, "magnetic_order": "none"}, "notes_on_the_results": {"notes": ["By Löwdin's projections in the DFT code, Pt1's d orbitals hold 9.08 electrons, and dxy + dx²−y² − (dxz + dyz)/2 − dz² is −0.07, with z along the axis of Vzz; Pt2's d orbitals hold 9.15 electrons, and dxy + dx²−y² − (dxz + dyz)/2 − dz² is −0.09, with z along the axis of Vzz. These counts move charge from anions to cations, so they compare only between sites with like neighbours, and to about 0.03 electron. A positive imbalance makes Vzz more positive, but uneven p orbitals, which aren't counted, often outweigh it.", "The gradient at Pt1 and Pt2 is what is left of large parts that cancel.", "At Sr, In and Sn, a coarser mesh of k-points may change the gradient by up to a quarter, or by 0.04 × 10²¹ V/m² where it is small.", "We haven't compared a gradient at Pt1 and Pt2 with measurement, so the known error doesn't cover it.", "Where the asymmetry is near 1, Vzz's sign and axis say little.", "The remaining notes are on the crystal's structure and ground state.", "The crystal lies 31 meV per atom above another structure of this formula, one from OQMD in space group P2_1/m too but with its atoms arranged differently."]}, "run_times": {"this_property": ["r²SCAN single point with electric field gradients (10 atoms, 1,716 k-points): 54 s on 16 vCPUs (Intel Xeon).", "r²SCAN single point with electric field gradients on a coarser k-mesh as a check (10 atoms, 858 k-points): 2.1 min on 4 vCPUs (Intel Xeon).", "r²SCAN single point (10 atoms, 384 k-points): 18 s on 16 vCPUs (AMD EPYC).", "Together these used 28 vCPU-minutes."]}}